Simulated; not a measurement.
{"formula": "Ca6RuO8", "space_group": "Fm-3m", "property": "phonon spectrum", "method": {"name": "harmonic phonons by finite displacements in r²SCAN", "program": "The DFT code for the forces and phonopy 4.13 for the interpolation, with our own scripts for the force constants and sums", "known_error": "In our tests of r²SCAN on magnetic insulators, mostly with a U, the highest optical frequency at Γ, without any longitudinal shift, was typically 1% from the measured one and at worst 35% (17 crystals), and the entropy, which lacks the spins' part, up to 22% too low (4)."}, "notes": ["The force constants are from frozen waves at 4 distinct wavevectors, on a superlattice that is at least 13 Å across.", "Its magnetic state has less symmetry than its space group, as has any distortion that comes with it, which can split modes, and where it makes two kinds of one named point, the softer is listed.", "The LO–TO splitting is from Born charges and ε∞ found by perturbation theory with PBEsol+U, on the crystal as relaxed in PBEsol+U, with a U of 3.5 eV on Ru, so the longitudinal modes and the highest frequency are less sure than the rest.", "The optical frequencies at Γ are without the shift of the longitudinal modes.", "The sums over the modes are given whether or not the crystal survives to each temperature, and leave out anharmonicity, thermal expansion and the spins' part.", "An instability between the calculated wavevectors could be missed, as could a weak one to a uniform strain.", "The Debye temperature is that of a Debye spectrum with the same mean frequency, and can lie far from the usual one, which rests on the sound waves.", "The dispersion's lines are in the reciprocal axes of the conventional cell, and run from Γ up to the wave that doubles the primitive cell. A point with * is interpolated, which is least sure for the lowest branches, and can make a real mode imaginary. At ζ = 0 the longitudinal modes have their shift for that direction. The moments make some equivalent directions unlike. Each line is only one of those, and its indices don't say which.", "The remaining notes are on the crystal's structure and ground state.", "r²SCAN can choose the wrong magnetic order, or give one to a crystal that really has none."], "caution": "The crystal's structure or ground state is in some doubt; see the notes after the results.", "values": {"has_imaginary_modes": false, "highest_frequency_cm-1": 586, "optical_frequencies_at_gamma_cm-1": [135, 141, 141, 171, 171, 178, 189, 189, 193, 206, 214, 266, 270, 270, 305, 305, 309, 326, 326, 334, 334, 335, 338, 338, 355, 356, 357, 368, 368, 401, 406, 406, 406, 428, 432, 432, 433, 470, 481, 481, 490, 567], "highest_longitudinal_frequency_at_gamma_cm-1": 585, "frequencies_at_zone_boundary_cm-1": {"L": [105, 105, 137, 146, 150, 165, 167, 171, 186, 217, 225, 227, 234, 236, 255, 257, 259, 268, 282, 321, 323, 323, 327, 337, 341, 344, 347, 349, 363, 369, 371, 380, 389, 396, 409, 418, 418, 435, 452, 454, 459, 467, 517, 571, 577], "X": [111, 116, 126, 131, 148, 176, 188, 188, 198, 200, 210, 223, 234, 248, 255, 257, 274, 274, 280, 318, 319, 321, 325, 334, 346, 348, 353, 353, 365, 370, 379, 380, 384, 384, 395, 406, 409, 430, 433, 450, 504, 508, 509, 515, 568]}, "dispersion_cm-1": {"(ζ, 0, 0)": {"ζ = 0": [0, 0, 0, 135, 141, 141, 171, 178, 178, 189, 192, 193, 206, 214, 266, 270, 278, 305, 309, 311, 327, 327, 334, 334, 335, 338, 355, 356, 357, 367, 368, 394, 401, 406, 406, 408, 428, 432, 433, 470, 481, 481, 490, 567, 579], "ζ = 1/2*": [65, 67, 119, 145, 146, 148, 167, 174, 202, 202, 203, 210, 212, 221, 254, 258, 293, 295, 297, 312, 320, 325, 326, 338, 340, 344, 357, 361, 363, 366, 369, 379, 396, 398, 400, 403, 407, 434, 442, 457, 471, 499, 507, 559, 567], "ζ = 1": [111, 116, 126, 131, 148, 176, 188, 188, 198, 200, 210, 223, 234, 248, 255, 257, 274, 274, 280, 318, 319, 321, 325, 334, 346, 348, 353, 353, 365, 370, 379, 380, 384, 384, 395, 406, 409, 430, 433, 450, 504, 508, 509, 515, 568]}, "(ζ, ζ, 0)": {"ζ = 0": [0, 0, 0, 135, 141, 141, 171, 178, 178, 189, 192, 193, 206, 214, 266, 270, 278, 305, 309, 311, 327, 327, 334, 334, 335, 338, 355, 356, 357, 367, 368, 394, 401, 406, 406, 408, 428, 432, 433, 470, 481, 481, 490, 567, 579], "ζ = 1/2*": [99, 99, 138, 144, 147, 171, 173, 179, 189, 191, 196, 216, 237, 243, 243, 265, 272, 282, 285, 317, 318, 321, 329, 336, 336, 351, 353, 358, 362, 366, 368, 381, 388, 393, 403, 413, 425, 440, 440, 444, 461, 488, 524, 553, 569], "ζ = 1": [118, 118, 133, 133, 145, 178, 200, 200, 204, 204, 204, 231, 231, 236, 240, 246, 269, 269, 285, 309, 316, 316, 326, 333, 348, 348, 349, 349, 366, 366, 380, 389, 389, 400, 403, 403, 427, 430, 441, 466, 492, 492, 500, 537, 575]}, "(ζ, ζ, ζ)": {"ζ = 0": [0, 0, 0, 135, 141, 141, 171, 175, 179, 189, 191, 193, 206, 214, 268, 270, 278, 305, 307, 316, 327, 327, 334, 334, 335, 338, 350, 355, 357, 368, 368, 401, 401, 406, 406, 409, 428, 432, 433, 463, 481, 481, 490, 567, 581], "ζ = 1/4*": [66, 67, 108, 137, 148, 150, 171, 173, 186, 196, 205, 205, 215, 221, 264, 267, 276, 292, 298, 315, 323, 324, 329, 337, 339, 343, 350, 360, 364, 368, 374, 375, 391, 400, 409, 411, 420, 435, 442, 447, 473, 485, 506, 568, 580], "ζ = 1/2": [105, 105, 137, 146, 150, 165, 167, 171, 186, 217, 225, 227, 234, 236, 255, 257, 259, 268, 282, 321, 323, 323, 327, 337, 341, 344, 347, 349, 363, 369, 371, 380, 389, 396, 409, 418, 418, 435, 452, 454, 459, 467, 517, 571, 577]}}, "density_of_states": {"bin_width_cm-1": 40, "percent_of_modes": [0, 1, 3, 8, 9, 8, 9, 7, 17, 14, 10, 5, 5, 1, 3]}, "mean_frequency_cm-1": 316, "mean_frequency_by_element_cm-1": {"Ca": 238, "Ru": 233, "O": 385}, "debye_temperature_of_the_mean_frequency_K": 606, "widest_gap_cm-1": 0, "zero_point_energy_meV_per_atom": 58.8, "vibrational_free_energy_meV_per_atom": {"50 K": 59, "100 K": 58, "200 K": 50, "298 K": 34, "600 K": -52, "1000 K": -224}, "vibrational_entropy_J_per_K_mol_atoms": {"50 K": 0.6, "100 K": 3.5, "200 K": 11.7, "298 K": 19.1, "600 K": 34.7, "1000 K": 47.0}, "isochoric_heat_capacity_J_per_K_mol_atoms": {"50 K": 1.8, "100 K": 7.4, "200 K": 16.4, "298 K": 20.3, "600 K": 23.6, "1000 K": 24.5}, "isochoric_specific_heat_at_298_K_J_per_g_K": 0.649, "mean_on_site_force_constant_N_per_m": {"Ca": 151, "Ru": 429, "O": 148}, "rms_displacement_along_one_axis_at_298_K_Å": {"Ca": 0.074, "Ru": 0.057, "O": 0.075}, "rms_displacement_along_one_axis_at_0_K_Å": {"Ca": 0.045, "Ru": 0.031, "O": 0.055}}, "structure": {"cell": {"a": 9.431}, "sites": [["Ca", "24d", 0, 0.25, 0.25], ["Ru", "4a", 0, 0, 0], ["O", "8c", 0.25, 0.25, 0.25], ["O", "24e", 0.2183, 0, 0]], "relaxed_in": "r²SCAN", "starting_structure": "a calculated one, made by putting other elements into a structure from the Materials Project or the Crystallography Open Database and relaxing it with the learned potential PET-OMat"}, "ground_state": {"method": "r²SCAN", "program": "dft", "energy_above_hull_meV_per_atom": 10, "magnetic_order": "antiferromagnetic"}, "notes_on_the_results": {"notes": ["The zone's boundary is listed only where a wave doubles the cell. The softest mode there has 48% of its kinetic energy on Ca, 30% on Ru and 21% on O, and moves the atoms mostly across the wavevector. Ca moves furthest.", "The spectrum has no gap wider than 6 cm⁻¹.", "The forces are those of its calculated antiferromagnetic order at 0 K.", "The remaining notes are on the crystal's structure and ground state.", "In its magnetic order, a distortion strains the crystal by up to 0.5% and shifts atoms by up to 0.05 Å, which is averaged out in the structure that is given.", "Without a U, the gap in r²SCAN of a compound with moments on an open d shell can be several times too narrow.", "The ground state leaves out spin–orbit coupling, which is strong on Ru, and can change or remove the moments, and with them the order and any gap."]}, "run_times": {"this_property": ["r²SCAN single point, 42 runs (spin-polarised): from 27 s (30 atoms, 180 k-points) to 5.0 min (60 atoms, 90 k-points) on 16 vCPUs (AMD EPYC), summing to 1.9 h.", "PBEsol+U single point, 2 runs (30 atoms, 36 k-points, spin-polarised): 16 to 20 s each on 4 vCPUs (AMD EPYC).", "PBEsol+U single point (30 atoms, 96 k-points, spin-polarised): 12 s on 16 vCPUs (AMD EPYC).", "PBEsol+U search for the lowest filling of the orbitals (30 atoms, 8 k-points, spin-polarised, light settings): 76 s on 4 vCPUs (AMD EPYC).", "PBEsol+U relaxation (30 atoms, 36 k-points, spin-polarised, 6 steps): 11 s on 16 vCPUs (AMD EPYC).", "PBEsol+U single point with band energies, 3 runs (30 atoms, 96 k-points, spin-polarised): from 16 s (bands at 7 k-points) to 30 s (bands at 43 k-points) on 16 vCPUs (AMD EPYC), summing to 71 s.", "PBEsol+U DFPT permittivity and Born charges with their ground state (30 atoms, 64 k-points, 64-point k-mesh for the field's response in a reduced basis, spin-polarised): 5.6 min on 16 vCPUs (AMD EPYC).", "phonopy, phonon spectrum and thermal properties from given force constants (15 atoms): 8 s on 4 vCPUs (Intel Xeon).", "phonopy, phonon density of states from given force constants (15 atoms): 5 s on 4 vCPUs (Intel Xeon).", "phonopy, phonon dispersion from given force constants (15 atoms): 2 s on 4 vCPUs (Intel Xeon).", "Together these used 32 vCPU-hours."]}}